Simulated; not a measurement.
{"material": "amorphous SiO₂/largely crystalline HfO₂ with an oxide layer of Ta", "family": "dipole layers between amorphous silica and largely crystalline hafnia", "design": {"dopant": "Ta", "codopant": null, "share": 50}, "added_cations_1e14_per_cm2": {"Ta": 7.26}, "method": "Learned potentials made this structure. NEP89 quenched the two films, and PET-MAD relaxed them, and then, with every mass set to 25 u, melted the middle of the stack at 5000 K, held it at 3200 K for 4.5 ps, cooled it to 1400 K in 9 ps and then to 100 K, and relaxed it. r²SCAN at 500 eV (PAW, Γ point, dipole correction) then relaxed it for up to 12 steps, towards 0.12 eV/Å. Atoms tagged 0 stayed where the potentials put them, and those tagged 2 moved as one body. The undoped stacks' and crystalline oxides' values were calculated beforehand in the DFT code, with the same PAW files. A threshold shift is the vacuum step of a blank, which is the same stack with a layer of HfO₂, less this stack's.", "check_against_measurements": "This method missed its check: for six elements, differences between mean shifts were 0.32 V off, where 0.25 was allowed and predicting no change gives 0.44. That supports a large change's direction, and not its size. The other quantities are unchecked.", "limits": "There is no silicon channel, gate metal or fixed charge, and the layer was put at the interface by hand. The potentials have no explicit long-range electrostatics. PET-MAD's energies favour large dipoles more than r²SCAN's do, so it probably exaggerates differences between layers. The slab's free faces can set its gap. The melt's height is fixed by an assumed volume for each oxide, which the added thickness mostly repeats.", "note": "This is one small glass. Its step scatters from glass to glass by 0.6 to 1.2 V, depending on the layer, so only the mean of many is a prediction. A state's shares are as the DFT code divides it among the atoms, and another division would give other shares.", "zero_of_the_shifts": "The blank only adds HfO₂ to HfO₂, which should shift nothing, yet its vacuum step lies 0.26 ± 0.05 V from that of the stack with no layer, for an unknown cause. So the zero of these shifts is unsure by about that much, and those from the blank were mostly more negative than the measured ones. This layer's mean shift is negative from the blank and positive from the stack with no layer, so the calculation doesn't show which way it moves a threshold.", "threshold_shift_of_all_cells_V": {"mean": -0.119, "standard_error": 0.067, "cells": 127, "mean_from_the_stack_with_no_layer": 0.142}, "r2SCAN": {"vacuum_step_hafnia_less_silica_eV": -1.319, "slab_gap_eV": 3.608, "highest_filled_state_shares": {"Si": 0.0, "O": 0.95, "Hf": 0.04, "Ta": 0.0}, "lowest_empty_state_shares": {"Si": 0.0, "O": 0.34, "Hf": 0.09, "Ta": 0.57}, "threshold_shift_V": -0.207, "largest_force_left_eV_per_angstrom": 0.09, "dopants": {"Ta": {"effective_coordination_number": 4.94, "oxygen_bond_angstrom": 1.938, "share_of_its_oxygens_on_Si": 0.27, "share_of_its_oxygens_on_Hf": 0.65}}, "Si_O_Si_bridges": 43, "oxygens_on_one_Si": 11, "O_O_bonds": 0}, "structure_from_the_learned_potentials": {"cell_angstrom": [10.5, 10.5, 30.0], "elements": "Si Si O O Si O Si O Si Si O O O O O O Si O O Si O O Si O O O O O Si O O O O Si O O Si Si O O Si O Si Si O O Si Si O O O O O O Si O O O O O O O Si O O Si O Si Si O O Si O O O Hf Hf O Hf Hf O Hf Hf O O O O O O Hf O O O O O O O O O Hf Hf O O O Hf Hf O O O Hf O O O O Hf O Hf O O Hf Hf O Hf Hf Hf Hf O O O O O Hf O Hf O O O O O Hf O O O Hf O O O O O O O Ta O Ta O O O Ta Ta O O Ta Ta Ta O O O O Ta O O O", "tags": "1010111100011110001000011011000000011001111000111010100111000110000100011122122211121221221112212221211211121222212111221211212111222211212111221111111111111111111111111111", "positions_angstrom": [[9.631, 1.934, 12.153], [3.743, 7.962, 6.301], [1.379, 7.015, 12.018], [6.683, 7.696, 8.196], [9.061, 4.33, 13.613], [1.273, 7.853, 9.583], [9.044, 9.433, 12.205], [2.712, 5.615, 9.348], [7.82, 4.75, 7.354], [2.595, 2.684, 7.63], [5.491, 1.182, 6.467], [2.313, 1.283, 12.76], [5.357, 5.104, 12.98], [4.63, 0.24, 13.289], [7.581, 8.718, 12.337], [7.615, 5.301, 8.872], [2.109, 6.927, 8.61], [10.08, 1.79, 8.467], [6.327, 7.0, 10.585], [6.416, 6.373, 9.08], [4.412, 10.348, 8.429], [3.906, 3.559, 7.95], [4.159, 0.345, 6.893], [10.054, 9.225, 13.471], [6.102, 9.709, 10.403], [9.396, 4.462, 7.191], [4.584, 2.635, 12.687], [4.188, 0.968, 10.71], [6.806, 7.455, 6.584], [1.114, 6.364, 7.478], [6.284, 1.548, 8.964], [2.072, 2.208, 9.067], [2.573, 7.153, 5.449], [4.028, 4.717, 9.071], [5.128, 5.672, 8.418], [0.203, 2.008, 10.942], [0.003, 8.825, 9.484], [6.64, 1.864, 7.398], [7.368, 5.939, 6.329], [2.777, 4.568, 12.597], [1.408, 1.54, 14.103], [0.026, 4.922, 13.441], [0.813, 8.98, 14.521], [9.496, 8.738, 6.656], [3.752, 9.564, 6.001], [1.523, 3.654, 6.957], [3.84, 1.192, 12.248], [0.71, 1.418, 9.53], [4.499, 4.192, 10.552], [0.493, 5.216, 5.261], [4.97, 8.296, 12.388], [6.892, 3.44, 7.121], [2.186, 0.691, 17.714], [9.544, 8.254, 8.217], [1.056, 6.641, 5.886], [2.344, 9.073, 13.868], [0.742, 10.297, 9.44], [1.055, 0.238, 15.038], [3.296, 7.754, 7.865], [2.926, 1.389, 6.74], [8.011, 1.134, 7.001], [8.805, 0.548, 12.012], [4.268, 4.23, 12.167], [10.473, 7.84, 5.704], [5.292, 7.533, 5.968], [9.605, 1.288, 6.973], [10.063, 10.273, 6.591], [5.308, 0.395, 9.648], [0.107, 3.94, 6.253], [7.954, 8.522, 6.114], [10.096, 2.412, 5.864], [6.263, 8.421, 11.411], [5.717, 3.955, 18.937], [5.85, 9.183, 21.076], [1.91, 3.988, 22.922], [8.629, 0.487, 24.304], [8.406, 2.001, 16.02], [4.628, 7.493, 22.728], [3.382, 0.49, 24.313], [6.043, 2.239, 23.203], [10.492, 0.449, 19.036], [0.856, 7.055, 16.915], [1.996, 1.602, 19.723], [9.88, 3.992, 22.718], [8.622, 4.02, 18.865], [9.879, 0.49, 22.722], [4.678, 2.243, 24.68], [0.446, 9.35, 21.129], [4.628, 0.493, 22.726], [0.796, 5.74, 23.204], [9.32, 6.428, 17.147], [0.453, 5.618, 21.016], [7.406, 0.453, 19.749], [9.877, 7.491, 22.719], [1.909, 7.491, 22.923], [4.647, 8.962, 18.575], [9.927, 2.242, 24.678], [7.487, 9.24, 24.727], [7.486, 5.735, 24.733], [5.48, 1.645, 14.48], [6.043, 9.24, 23.206], [7.014, 5.106, 16.517], [6.484, 6.934, 18.544], [2.236, 2.24, 24.739], [6.914, 7.485, 20.465], [9.286, 0.209, 20.692], [1.219, 5.053, 16.512], [2.237, 9.24, 24.738], [8.52, 8.787, 20.619], [3.381, 7.49, 24.315], [7.158, 0.489, 22.912], [4.628, 3.997, 22.728], [1.908, 0.49, 22.925], [3.266, 0.174, 20.381], [0.796, 2.239, 23.207], [5.798, 2.174, 21.028], [4.078, 10.416, 17.365], [3.721, 5.95, 19.619], [9.928, 9.236, 24.678], [8.632, 7.486, 24.305], [7.165, 2.384, 19.414], [7.485, 2.237, 24.727], [10.244, 7.537, 20.523], [4.307, 6.988, 18.069], [0.795, 9.239, 23.207], [10.128, 3.829, 20.417], [7.159, 3.99, 22.913], [0.672, 2.167, 21.102], [10.479, 2.096, 16.64], [5.127, 1.114, 18.741], [7.155, 7.487, 22.92], [3.381, 3.989, 24.314], [9.927, 5.737, 24.675], [8.631, 3.987, 24.303], [8.565, 6.383, 19.913], [0.55, 7.656, 18.774], [4.678, 5.74, 24.69], [6.999, 2.506, 17.316], [2.235, 5.74, 24.734], [4.508, 4.414, 20.551], [4.713, 1.617, 16.274], [6.07, 5.763, 21.124], [4.68, 9.242, 24.684], [6.041, 5.737, 23.211], [5.603, 3.624, 15.083], [3.319, 3.267, 17.55], [3.201, 2.987, 20.323], [0.395, 8.977, 16.264], [8.865, 3.61, 15.035], [8.721, 3.274, 12.373], [7.918, 5.525, 13.714], [5.159, 3.594, 17.052], [8.891, 0.172, 16.814], [6.28, 5.521, 14.621], [3.322, 6.713, 14.215], [8.717, 2.339, 20.716], [7.314, 1.175, 14.622], [1.634, 5.997, 13.368], [0.198, 0.204, 17.138], [2.047, 2.638, 15.112], [4.597, 5.371, 16.786], [4.115, 8.383, 14.096], [1.553, 3.333, 16.9], [5.101, 0.351, 20.494], [0.897, 3.277, 18.786], [5.783, 7.256, 14.818], [2.757, 7.575, 17.07], [0.784, 7.281, 14.746], [7.983, 5.68, 18.055], [10.458, 1.925, 13.546], [4.473, 9.47, 15.665], [9.624, 8.812, 10.825]]}, "structure_after_r2SCAN": {"cell_angstrom": [10.5, 10.5, 30.0], "elements": "Si Si O O Si O Si O Si Si O O O O O O Si O O Si O O Si O O O O O Si O O O O Si O O Si Si O O Si O Si Si O O Si Si O O O O O O Si O O O O O O O Si O O Si O Si Si O O Si O O O Hf Hf O Hf Hf O Hf Hf O O O O O O Hf O O O O O O O O O Hf Hf O O O Hf Hf O O O Hf O O O O Hf O Hf O O Hf Hf O Hf Hf Hf Hf O O O O O Hf O Hf O O O O O Hf O O O Hf O O O O O O O Ta O Ta O O O Ta Ta O O Ta Ta Ta O O O O Ta O O O", "tags": "1010111100011110001000011011000000011001111000111010100111000110000100011122122211121221221112212221211211121222212111221211212111222211212111221111111111111111111111111111", "positions_angstrom": [[9.678, 1.856, 12.15], [3.743, 7.962, 6.301], [1.628, 6.86, 11.833], [6.683, 7.696, 8.196], [9.116, 4.259, 13.598], [1.296, 7.886, 9.56], [9.082, 9.34, 12.186], [2.713, 5.61, 9.343], [7.82, 4.75, 7.354], [2.595, 2.684, 7.63], [5.491, 1.182, 6.467], [2.36, 1.121, 12.64], [5.356, 5.012, 12.953], [4.717, 0.112, 13.197], [7.592, 8.692, 12.34], [7.615, 5.301, 8.872], [2.109, 6.927, 8.61], [10.08, 1.79, 8.467], [6.396, 6.969, 10.584], [6.416, 6.373, 9.08], [4.412, 10.348, 8.429], [3.906, 3.559, 7.95], [4.159, 0.345, 6.893], [10.091, 9.094, 13.442], [6.168, 9.684, 10.361], [9.396, 4.462, 7.191], [4.676, 2.512, 12.625], [4.223, 0.913, 10.664], [6.806, 7.455, 6.584], [1.114, 6.364, 7.478], [6.284, 1.548, 8.964], [2.072, 2.208, 9.067], [2.573, 7.153, 5.449], [4.028, 4.717, 9.071], [5.128, 5.672, 8.418], [0.232, 2.057, 10.945], [-0.001, 8.813, 9.483], [6.64, 1.864, 7.398], [7.368, 5.939, 6.329], [2.806, 4.332, 12.563], [1.521, 1.365, 14.015], [0.022, 4.879, 13.171], [0.905, 8.798, 14.409], [9.496, 8.738, 6.656], [3.752, 9.564, 6.001], [1.523, 3.654, 6.957], [3.904, 1.086, 12.204], [0.707, 1.429, 9.537], [4.532, 4.149, 10.522], [0.493, 5.216, 5.261], [4.987, 8.219, 12.281], [6.892, 3.44, 7.121], [2.492, 0.59, 17.555], [9.544, 8.254, 8.217], [1.056, 6.641, 5.886], [2.393, 8.891, 13.697], [0.688, 10.306, 9.495], [1.18, 0.048, 14.925], [3.296, 7.754, 7.865], [2.926, 1.389, 6.74], [8.011, 1.134, 7.001], [8.912, 0.449, 11.929], [4.317, 4.091, 12.132], [10.473, 7.84, 5.704], [5.292, 7.533, 5.968], [9.605, 1.288, 6.973], [10.063, 10.273, 6.591], [5.346, 0.364, 9.622], [0.107, 3.94, 6.253], [7.954, 8.522, 6.114], [10.096, 2.412, 5.864], [6.311, 8.397, 11.371], [6.079, 3.616, 18.749], [6.156, 8.822, 20.902], [2.227, 3.63, 22.753], [8.947, 0.129, 24.135], [8.777, 1.778, 15.746], [4.945, 7.135, 22.56], [3.7, 0.131, 24.144], [6.361, 1.881, 23.034], [10.812, 0.128, 18.917], [1.043, 6.763, 16.725], [2.318, 1.253, 19.612], [10.198, 3.634, 22.549], [8.957, 3.693, 18.721], [10.197, 0.132, 22.553], [4.996, 1.885, 24.511], [0.776, 9.001, 20.96], [4.946, 0.135, 22.557], [1.114, 5.381, 23.035], [9.509, 6.16, 16.951], [0.771, 5.273, 20.848], [7.661, 0.081, 19.65], [10.195, 7.133, 22.55], [2.226, 7.133, 22.755], [4.929, 8.626, 18.257], [10.244, 1.884, 24.509], [7.804, 8.882, 24.559], [7.804, 5.377, 24.564], [5.775, 1.44, 14.288], [6.361, 8.881, 23.037], [7.235, 4.712, 16.469], [6.78, 6.604, 18.407], [2.554, 1.882, 24.57], [7.226, 7.129, 20.319], [9.592, -0.155, 20.555], [1.404, 4.75, 16.376], [2.555, 8.882, 24.569], [8.837, 8.439, 20.477], [3.699, 7.132, 24.146], [7.476, 0.131, 22.743], [4.946, 3.639, 22.559], [2.226, 0.132, 22.756], [3.695, -0.162, 20.045], [1.113, 1.881, 23.038], [6.158, 1.875, 20.863], [4.372, 10.243, 17.277], [4.093, 5.589, 19.346], [10.245, 8.878, 24.509], [8.95, 7.128, 24.136], [7.504, 2.026, 19.182], [7.803, 1.879, 24.558], [10.556, 7.187, 20.362], [4.601, 6.686, 17.802], [1.112, 8.881, 23.038], [10.44, 3.484, 20.259], [7.476, 3.632, 22.744], [0.994, 1.841, 20.965], [10.771, 1.876, 16.551], [5.573, 0.839, 18.57], [7.473, 7.129, 22.751], [3.699, 3.631, 24.146], [10.245, 5.379, 24.506], [8.949, 3.629, 24.134], [8.867, 6.033, 19.781], [0.746, 7.361, 18.576], [4.996, 5.382, 24.521], [7.381, 2.19, 17.094], [2.553, 5.382, 24.566], [4.849, 4.08, 20.338], [5.09, 1.398, 16.123], [6.384, 5.396, 20.962], [4.998, 8.884, 24.515], [6.359, 5.379, 23.042], [5.945, 3.356, 14.864], [3.717, 3.186, 17.317], [3.558, 2.628, 20.136], [0.682, 8.747, 16.16], [9.192, 3.537, 15.032], [8.708, 3.131, 12.435], [7.927, 5.368, 13.79], [5.584, 3.312, 16.83], [9.17, -0.04, 16.681], [6.224, 5.42, 14.607], [3.383, 6.535, 14.108], [9.052, 1.943, 20.5], [7.612, 0.962, 14.397], [1.704, 5.839, 13.197], [0.46, -0.022, 17.016], [2.281, 2.406, 14.986], [4.968, 5.176, 16.333], [4.157, 8.221, 13.987], [1.895, 3.078, 16.805], [5.532, 0.045, 20.338], [1.264, 2.972, 18.683], [5.842, 7.207, 14.735], [2.955, 7.118, 16.916], [0.845, 7.089, 14.58], [8.263, 5.349, 17.925], [10.527, 1.764, 13.547], [4.437, 9.326, 15.545], [9.632, 8.675, 10.822]]}, "run_times": ["melt and quench of 2 cells with the learned potential PET-MAD, 64 runs (172 atoms): 2,169 to 5,211 s each on 4 vCPUs (AMD EPYC, Intel Xeon).", "r²SCAN relaxation, 128 runs (172 atoms): 123 to 933 s each on 16 vCPUs (AMD EPYC, Intel Xeon).", "HSE06 single point, 4 runs (172 atoms): 501 to 856 s each on 16 vCPUs (AMD EPYC, Intel Xeon)."]}